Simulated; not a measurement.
{"formula": "Ba3Gd2O7", "space_group": "I4/mmm", "property": "surface energy and work function", "of": {"face": "(1 0 1)", "terminations": ["Ba, with O at 0.42 Å beneath it as cut", "O, with Ba at 0.37 Å beneath it as cut"]}, "method": {"name": "r²SCAN on a slab", "program": "dft", "known_error": "In our r²SCAN tests on four faces of Fe and Ni, work functions were 0.25 to 1.0 eV too low, and Fe's mean surface energy matched measurement; other magnets' are untested."}, "notes": ["The slab was started in the crystal's magnetic order, and no other was tried at the face.", "The surface stress is rough: in our test on one face of a metal, it went from 0.8 to 1.9 N/m with the mesh and the thickness.", "The moments are sizes, for each element's outermost atoms, however deep those lie. Each is within a sphere whose radius is about 0.4 of its atom's shortest bond, so a change in that bond at the face changes the value by that alone.", "The cut breaks 24.3 Ba–O (2.91 to 3.13 Å) and 4.0 Gd–O (2.20 Å) bonds per nm², for the two new faces together.", "The slab's two sides differ, so its energy and stress are their means, and any pair of numbers is in the order of the terminations.", "The slab is bare and stoichiometric. A learned potential (PET-OMat, with Tb for Gd) chose its cut and starting positions, from which r²SCAN relaxed it, with its middle held. A reconstruction may have been missed, and no other thickness was tried.", "The remaining notes are on the crystal's structure and ground state.", "Without a U, r²SCAN can turn an insulating oxide or halide with moments into a metal.", "r²SCAN can give a metal moments that are too large, or that the real one lacks, and can choose the wrong order."], "caution": "Some of these results are doubtful; see the notes after them.", "structure": {"cell": {"a": 4.403, "c": 22.027}, "sites": [["Ba", "2a", 0, 0, 0], ["Ba", "4e", 0, 0, 0.1847], ["Gd", "4e", 0, 0, 0.4002], ["O", "2b", 0, 0, 0.5], ["O", "4e", 0, 0, 0.2999], ["O", "8g", 0, 0.5, 0.0982]], "relaxed_in": "r²SCAN", "starting_structure": "a calculated one from the Alexandria database", "slab": {"atoms": 36, "thickness_A": 13.0, "surface_cell": {"a": 4.4, "b": 11.45, "gamma": 101.1}}}, "values": {"mean_surface_energy_J_per_m2": 0.78, "work_function_eV": [3.21, 4.24], "mean_tensile_surface_stress_averaged_over_directions_N_per_m": -0.4, "outer_atoms_move_out_from_slab_middle_A": [{"Ba": -0.45}, {"O": -0.18}], "moment_within_spheres_of_topmost_atoms_μB": [{"Gd": 6.74, "O": 0.31}, {"Gd": 6.7, "O": 0.66}], "their_moment_within_spheres_in_the_crystal_μB": [{"Gd": 6.61, "O": 0.2}, {"Gd": 6.61, "O": 0.2}]}, "ground_state": {"method": "r²SCAN", "program": "dft", "energy_above_hull_meV_per_atom": 100, "magnetic_order": "ferromagnetic", "kind_of_order_is_decided_in_this_method": false}, "notes_on_the_results": {"notes": ["Relaxed in a learned potential, the crystal itself gains a little by distorting, which may have lowered this surface energy by up to 0.04 J/m².", "Another cut of this face gives 0.74 J/m².", "The remaining notes are on the crystal's structure and ground state.", "The magnetic order is undecided, since the lowest states are too close to rank with confidence."]}, "run_times": {"this_property": ["The learned potential PET-OMat, first guess at the structure, which DFT may not use (12 atoms): 8 s on 4 vCPUs (AMD EPYC).", "The learned potential PET-OMat, screening and relaxations of candidate slabs, 5 runs: from 89 s (at most 96 atoms, 1 face) to 8.4 min (at most 96 atoms, 13 faces) on 16 vCPUs (AMD EPYC), summing to 19 min.", "r²SCAN relaxation in a fixed cell, 5 runs (spin-polarised, cell with vacuum): from 17 s (12 atoms, 81 k-points, 6 steps) to 26 min (96 atoms, 15 k-points, 13 steps) on 16 vCPUs (AMD EPYC), summing to 47 min.", "r²SCAN single point, 10 runs (spin-polarised): from 16 s (12 atoms, 169 k-points, cell with vacuum) to 15 min (96 atoms, 28 k-points, cell with vacuum) on 16 vCPUs (AMD EPYC), summing to 41 min.", "Together these used 29 vCPU-hours.", "These runs were for 5 cuts of its faces together."]}}